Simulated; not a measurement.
{"material": "amorphous Si₀.₈Al₀.₂O₁.₉ on monolayer WS₂", "family": "amorphous insulators on monolayer channels", "design": {"channel": "WS2", "host": "Si", "guest": "Al", "share": 0.2, "nitrogen": 0}, "what": "one periodic stack of amorphous Si₀.₈Al₀.₂O₁.₉ and monolayer WS₂, with two interfaces", "formula": "Al8W12H8O80S24Si32", "method": "A stack is periodic, with one perfect trigonal prismatic sheet of 12 formula units between the two faces of a film of the insulator. The film was melted and quenched alone by the learned potential PET-MAD, with every mass set to 25 u, and four hydrogens on each face, which extra anions balance (two H₂O in an oxide). Restraints kept it within 21 Å, the anions apart, and each hydrogen on an anion near its face. That potential, with D3's dispersion, laid the sheet on the film and set the stack's height. Then r²SCAN+rVV10 relaxed its atoms for up to about eight steps at Γ, and r²SCAN at one other k-point lined up the sheet and the film's middle by the potentials at their atoms. The insulator's edges are medians over 6 cells of the glass alone, which PET-MAD quenched and r²SCAN relaxed. They are from PBE0 with 1/ε∞ of exact exchange, in one snapshot of PET-MAD's zero-point and 300 K vibrations. The sheet is cut from the 2H crystal, as r²SCAN+rVV10 relaxes that. Its edges are the free sheet's in HSE06, each moved as spin–orbit coupling moves r²SCAN's. The code is our DFT code, but for the crystal, the spin–orbit shifts and the glass's ε∞, which are VASP's.", "check_against_measurements": {"summary": "This method failed its check, against 20 barriers for holes by photoemission on MoS₂ and WS₂ of one or more layers. A change of insulator was 1.31 eV off (root mean square), where 0.5 was allowed and predicting no change gives 1.28. The values were 1.0 eV off, and the worst, one each of TiO₂ and ZnO, 2.5 eV. Three changes of channel on silica were 0.95 eV off, against 0.57. Six conduction edges by internal photoemission were from 0.4 eV too low to 1.4 eV too high. These figures are from before hydrogen was tethered to the anions in the melt. The channel's gap, which the barrier for electrons subtracts, is unchecked, as are the density, the permittivity and the bonds.", "properties": {}}, "caveats": ["The barriers rest on the dipoles of the film's faces, which the potential and the assumed amount of hydrogen set, and the standard errors leave that out. The potential feels no long-range field, and nothing keeps a film unpolarised. So a stack's barriers are for the film's middle, between faces whose own can differ by 2 eV. An insulator that is grown on a sheet may meet it quite differently, and its screening of the sheet's gap isn't included.", "A stack has a gap if r²SCAN gives it over 0.3 eV at its one k-point. The others are averaged in, and the mean is unsound if they are the majority.", "By our own rule, a cell is partly crystallised if its cations' strongest Bragg peak is over half a perfect crystal's. Glassy ones have 0.15 to 0.4 of it, and some lie between.", "The hybrid's gaps of these glasses can miss those of real films by about 2 eV either way. Silica's is 9.9 eV against a measured 8.9 (Afanas'ev and Stesmans, 2000).", "The quick quench leaves defects in some films, such as molecules of water, or silicon with under four anions."], "against_photoemission": "This very pair wasn't compared. In the check's SiO₂ on monolayer WS₂, the barrier for holes is 0.97 eV above one group's measured value. In the check's SiO₂ on multilayer WS₂, the insulator's conduction edge over the channel's valence edge is 0.59 eV above one group's measured value, and the barrier for holes is 0.85 eV above one group's measured value. This design may miss by another amount.", "this_stack": {"electron_barrier_ev": 2.127, "hole_barrier_ev": 4.761, "r2scan_gap_at_one_k_point_ev": 2.499}, "mean_of_all_stacks": {"electron_barrier_ev": 2.526, "hole_barrier_ev": 4.361, "percent_with_a_gap": 93.75}, "partly_crystallised": false, "strongest_bragg_peak_of_the_cations": 0.282, "closest_pair_across_without_hydrogen": {"atoms": "S–O", "angstrom": 2.97}, "hydrogens_on_no_anion": 0, "oxygens_with_two_or_more_hydrogens": 2, "silicons_with_under_four_anions": 0, "quench_ps": 13.8, "structure_from_learned_potential": {"lattice_angstrom": [[10.97, 0.0, 0.0], [-5.485, 9.5, 0.0], [0.0, 0.0, 28.066]], "sites_fractional": [["W", 0.169, 0.6612, 0.0576], ["S", 0.8351, 0.328, 0.0017], ["S", 0.8356, 0.3286, 0.113], ["W", 0.335, 0.9946, 0.0577], ["S", 0.0024, 0.6621, 0.002], ["S", 0.0015, 0.6618, 0.1123], ["W", 0.1685, 0.1614, 0.0574], ["S", 0.8349, 0.8279, 0.0016], ["S", 0.8345, 0.8282, 0.1127], ["W", 0.3349, 0.4943, 0.0572], ["S", 0.0022, 0.1617, 0.0016], ["S", 0.0016, 0.1615, 0.1129], ["W", 0.5013, 0.8276, 0.0575], ["S", 0.1687, 0.4954, 0.0017], ["S", 0.169, 0.4953, 0.1131], ["W", 0.5017, 0.3282, 0.0577], ["S", 0.1693, 0.9948, 0.0019], ["S", 0.1681, 0.9946, 0.1131], ["W", 0.6679, 0.6612, 0.0572], ["S", 0.3355, 0.3277, 0.0017], ["S", 0.3349, 0.3283, 0.1131], ["W", 0.8353, 0.9951, 0.0571], ["S", 0.5015, 0.6618, 0.0016], ["S", 0.5017, 0.6612, 0.1127], ["W", 0.669, 0.1623, 0.0575], ["S", 0.3348, 0.8275, 0.0024], ["S", 0.3352, 0.8282, 0.1133], ["W", 0.8345, 0.4942, 0.0573], ["S", 0.5021, 0.162, 0.0025], ["S", 0.502, 0.1613, 0.1133], ["W", 0.0018, 0.829, 0.0573], ["S", 0.668, 0.4945, 0.0017], ["S", 0.6687, 0.4957, 0.113], ["W", 0.0023, 0.3284, 0.0574], ["S", 0.6672, 0.9947, 0.0017], ["S", 0.669, 0.9956, 0.1124], ["O", 0.9742, 0.3146, 0.6425], ["Si", 0.1048, 0.3768, 0.6071], ["O", 0.0036, 0.1643, 0.7486], ["Si", 0.5941, 0.7094, 0.4298], ["Al", 0.2404, 0.2688, 0.5359], ["O", 0.6993, 0.8379, 0.4634], ["Si", 0.6557, 0.1833, 0.5531], ["O", 0.3474, 0.5437, 0.3279], ["O", 0.3044, 0.987, 0.4836], ["O", 0.7794, 0.1263, 0.6953], ["Si", 0.5975, 0.28, 0.3794], ["Si", 0.1966, 0.9356, 0.7885], ["O", 0.8683, 0.0159, 0.5289], ["O", 0.8584, 0.2975, 0.2724], ["Si", 0.1545, 0.87, 0.7049], ["O", 0.1093, 0.6399, 0.4836], ["O", 0.6047, 0.4272, 0.5129], ["Si", 0.8314, 0.1637, 0.6415], ["O", 0.0056, 0.9419, 0.5937], ["O", 0.331, 0.7669, 0.5387], ["O", 0.7546, 0.0327, 0.7837], ["O", 0.5627, 0.0225, 0.8478], ["O", 0.6755, 0.4858, 0.6062], ["O", 0.7024, 0.5415, 0.705], ["O", 0.5583, 0.0402, 0.5261], ["Si", 0.4536, 0.7616, 0.5708], ["O", 0.1781, 0.0732, 0.423], ["O", 0.5717, 0.0461, 0.2577], ["Si", 0.6833, 0.5804, 0.6528], ["O", 0.0436, 0.7027, 0.4021], ["Si", 0.3507, 0.4721, 0.7971], ["O", 0.239, 0.318, 0.8179], ["Si", 0.3997, 0.693, 0.8239], ["Si", 0.3645, 0.9121, 0.6352], ["O", 0.5504, 0.0756, 0.7584], ["O", 0.403, 0.3636, 0.5781], ["O", 0.1214, 0.7584, 0.312], ["Si", 0.4979, 0.6867, 0.3314], ["O", 0.6034, 0.3077, 0.2655], ["O", 0.6753, 0.6317, 0.4081], ["Si", 0.7395, 0.852, 0.5193], ["O", 0.8235, 0.9176, 0.7096], ["O", 0.4452, 0.8249, 0.6224], ["O", 0.1006, 0.5466, 0.2611], ["O", 0.2915, 0.9202, 0.8271], ["O", 0.6146, 0.6423, 0.3174], ["O", 0.5278, 0.8286, 0.2034], ["O", 0.3676, 0.7632, 0.8703], ["Si", 0.3224, 0.4502, 0.4525], ["Al", 0.9124, 0.9089, 0.6595], ["Si", 0.5943, 0.9899, 0.7941], ["O", 0.5265, 0.5648, 0.6498], ["O", 0.2725, 0.5694, 0.7917], ["Si", 0.841, 0.0563, 0.7344], ["Si", 0.722, 0.4074, 0.4817], ["Al", 0.9152, 0.7573, 0.5768], ["O", 0.3747, 0.3388, 0.4377], ["O", 0.8478, 0.5611, 0.4689], ["O", 0.3809, 0.9928, 0.9153], ["O", 0.4692, 0.0442, 0.6686], ["Si", 0.5651, 0.3805, 0.5676], ["Si", 0.467, 0.1101, 0.7193], ["O", 0.0292, 0.839, 0.4754], ["O", 0.5068, 0.8056, 0.2973], ["O", 0.0237, 0.6911, 0.5717], ["Al", 0.6833, 0.1983, 0.2879], ["Si", 0.6976, 0.5955, 0.3539], ["O", 0.0707, 0.9356, 0.6823], ["O", 0.8166, 0.7325, 0.6357], ["O", 0.2936, 0.0098, 0.7369], ["O", 0.0809, 0.3575, 0.3251], ["O", 0.0927, 0.2315, 0.5761], ["O", 0.4503, 0.2478, 0.8761], ["O", 0.6314, 0.4256, 0.3496], ["O", 0.1595, 0.0977, 0.5167], ["O", 0.7357, 0.1645, 0.5989], ["O", 0.2418, 0.3959, 0.5018], ["O", 0.1263, 0.0247, 0.8043], ["Si", 0.3993, 0.4922, 0.6135], ["O", 0.116, 0.4922, 0.5724], ["Si", 0.4019, 0.9263, 0.8675], ["O", 0.2463, 0.4166, 0.6374], ["O", 0.7613, 0.3129, 0.5178], ["O", 0.46, 0.6025, 0.4614], ["Al", 0.1201, 0.1715, 0.7891], ["Si", 0.3048, 0.2123, 0.3983], ["O", 0.4964, 0.8213, 0.7877], ["Si", 0.1496, 0.7145, 0.2595], ["Si", 0.2234, 0.405, 0.3539], ["O", 0.4269, 0.1835, 0.3799], ["O", 0.2282, 0.8116, 0.6698], ["Si", 0.9944, 0.4212, 0.2977], ["Al", 0.5714, 0.4277, 0.7455], ["O", 0.3132, 0.8145, 0.2457], ["Si", 0.9713, 0.0585, 0.5736], ["O", 0.0947, 0.7949, 0.7569], ["O", 0.629, 0.4125, 0.8019], ["O", 0.5346, 0.7553, 0.3845], ["O", 0.4617, 0.5879, 0.8376], ["Al", 0.1316, 0.6402, 0.5441], ["Si", 0.1666, 0.997, 0.4742], ["Al", 0.376, 0.9512, 0.5313], ["O", 0.6599, 0.2028, 0.3486], ["O", 0.2513, 0.2719, 0.3547], ["O", 0.7867, 0.7441, 0.5375], ["Si", 0.9954, 0.6603, 0.3483], ["O", 0.5468, 0.2292, 0.5761], ["O", 0.8819, 0.0486, 0.6247], ["O", 0.8594, 0.6776, 0.3383], ["O", 0.0528, 0.7425, 0.2224], ["O", 0.6107, 0.8381, 0.5513], ["O", 0.3198, 0.9625, 0.5888], ["O", 0.4086, 0.5984, 0.5737], ["O", 0.6563, 0.3214, 0.4331], ["Si", 0.4813, 0.8789, 0.2515], ["O", 0.948, 0.497, 0.3383], ["Si", 0.009, 0.6852, 0.4583], ["O", 0.2233, 0.4499, 0.4094], ["O", 0.4294, 0.4581, 0.7519], ["O", 0.5, 0.2653, 0.7169], ["H", 0.6261, 0.8807, 0.1957], ["H", 0.6049, 0.3672, 0.2925], ["H", 0.0361, 0.7004, 0.1912], ["H", 0.5074, 0.2517, 0.2548], ["H", 0.6929, 0.4971, 0.8185], ["H", 0.4051, 0.0909, 0.9085], ["H", 0.5198, 0.2988, 0.8508], ["H", 0.3827, 0.2789, 0.8726]]}, "structure_after_r2scan": {"lattice_angstrom": [[10.97, 0.0, 0.0], [-5.485, 9.5, 0.0], [0.0, 0.0, 28.066]], "sites_fractional": [["W", 0.1879, 0.6533, 0.059], ["S", 0.8539, 0.3199, 0.003], ["S", 0.8541, 0.3205, 0.115], ["W", 0.3538, 0.9865, 0.059], ["S", 0.0208, 0.6535, 0.0031], ["S", 0.0203, 0.6531, 0.114], ["W", 0.1873, 0.1535, 0.0591], ["S", 0.854, 0.8202, 0.0028], ["S", 0.8539, 0.8204, 0.1147], ["W", 0.354, 0.4868, 0.0591], ["S", 0.0211, 0.1539, 0.003], ["S", 0.0204, 0.1534, 0.1149], ["W", 0.5204, 0.8199, 0.0592], ["S", 0.1876, 0.4868, 0.003], ["S", 0.1874, 0.4868, 0.115], ["W", 0.5207, 0.3204, 0.0593], ["S", 0.1875, 0.9873, 0.0031], ["S", 0.1872, 0.9866, 0.115], ["W", 0.6873, 0.6535, 0.0588], ["S", 0.3541, 0.3201, 0.0032], ["S", 0.3538, 0.3202, 0.1151], ["W", 0.8543, 0.987, 0.0587], ["S", 0.5204, 0.6536, 0.0031], ["S", 0.5209, 0.6532, 0.1148], ["W", 0.6876, 0.154, 0.0591], ["S", 0.3541, 0.8194, 0.0034], ["S", 0.3536, 0.8199, 0.115], ["W", 0.8532, 0.4861, 0.0588], ["S", 0.521, 0.1543, 0.0036], ["S", 0.5205, 0.1532, 0.1152], ["W", 0.0207, 0.8208, 0.0588], ["S", 0.6867, 0.4863, 0.003], ["S", 0.6876, 0.4873, 0.115], ["W", 0.0207, 0.3204, 0.059], ["S", 0.6868, 0.9869, 0.0031], ["S", 0.6883, 0.9874, 0.1145], ["O", 0.9712, 0.3169, 0.6427], ["Si", 0.103, 0.3818, 0.6079], ["O", 0.9955, 0.1589, 0.7471], ["Si", 0.5879, 0.7144, 0.4308], ["Al", 0.238, 0.2764, 0.5359], ["O", 0.6932, 0.8436, 0.4642], ["Si", 0.6526, 0.1871, 0.5523], ["O", 0.3427, 0.5478, 0.3291], ["O", 0.2995, 0.9985, 0.4862], ["O", 0.7731, 0.1243, 0.6936], ["Si", 0.5895, 0.2865, 0.3786], ["Si", 0.1901, 0.9337, 0.789], ["O", 0.8663, 0.0211, 0.5286], ["O", 0.8544, 0.3041, 0.2732], ["Si", 0.1496, 0.8749, 0.7047], ["O", 0.1061, 0.6458, 0.4833], ["O", 0.5981, 0.429, 0.5121], ["Si", 0.8292, 0.1649, 0.6402], ["O", 0.0046, 0.9444, 0.593], ["O", 0.3277, 0.7708, 0.5383], ["O", 0.7461, 0.0282, 0.7821], ["O", 0.5546, 0.0148, 0.8476], ["O", 0.673, 0.4888, 0.605], ["O", 0.7018, 0.5419, 0.7033], ["O", 0.5549, 0.044, 0.5254], ["Si", 0.4493, 0.7643, 0.5707], ["O", 0.1699, 0.0785, 0.4251], ["O", 0.5667, 0.0512, 0.2574], ["Si", 0.6829, 0.5843, 0.6517], ["O", 0.0373, 0.7122, 0.4027], ["Si", 0.3469, 0.4708, 0.7933], ["O", 0.2368, 0.3158, 0.8135], ["Si", 0.3923, 0.6888, 0.8213], ["Si", 0.3588, 0.9117, 0.6359], ["O", 0.5447, 0.0776, 0.7596], ["O", 0.3994, 0.3672, 0.5777], ["O", 0.1153, 0.7654, 0.3128], ["Si", 0.4906, 0.6941, 0.3326], ["O", 0.6029, 0.3165, 0.2628], ["O", 0.6684, 0.6367, 0.4087], ["Si", 0.7357, 0.8581, 0.5199], ["O", 0.8148, 0.9146, 0.7071], ["O", 0.4364, 0.8216, 0.6228], ["O", 0.0979, 0.5541, 0.2631], ["O", 0.2823, 0.911, 0.8264], ["O", 0.61, 0.6537, 0.3183], ["O", 0.5212, 0.8269, 0.2062], ["O", 0.3593, 0.755, 0.8683], ["Si", 0.3164, 0.4563, 0.4535], ["Al", 0.9105, 0.9133, 0.6578], ["Si", 0.5865, 0.9866, 0.7935], ["O", 0.5274, 0.5718, 0.6485], ["O", 0.267, 0.5663, 0.7883], ["Si", 0.8327, 0.0524, 0.7328], ["Si", 0.717, 0.4117, 0.4809], ["Al", 0.9117, 0.7604, 0.5759], ["O", 0.3668, 0.3425, 0.4397], ["O", 0.8434, 0.5664, 0.4697], ["O", 0.3699, 0.9786, 0.9157], ["O", 0.4644, 0.0414, 0.6697], ["Si", 0.561, 0.3832, 0.567], ["Si", 0.4625, 0.1107, 0.7198], ["O", 0.024, 0.8435, 0.4774], ["O", 0.4947, 0.813, 0.2998], ["O", 0.0188, 0.6927, 0.5707], ["Al", 0.6779, 0.2046, 0.2867], ["Si", 0.6897, 0.6015, 0.3541], ["O", 0.0686, 0.9438, 0.6822], ["O", 0.8165, 0.7355, 0.6347], ["O", 0.2887, 0.012, 0.7374], ["O", 0.0746, 0.3629, 0.3267], ["O", 0.0926, 0.2383, 0.5768], ["O", 0.4286, 0.2151, 0.8614], ["O", 0.6191, 0.4311, 0.3495], ["O", 0.1466, 0.1018, 0.5187], ["O", 0.7347, 0.1685, 0.5976], ["O", 0.2336, 0.4013, 0.5025], ["O", 0.119, 0.022, 0.8049], ["Si", 0.3982, 0.4978, 0.6132], ["O", 0.1141, 0.4978, 0.5733], ["Si", 0.3931, 0.918, 0.8669], ["O", 0.2462, 0.4236, 0.6377], ["O", 0.7566, 0.3172, 0.5169], ["O", 0.4554, 0.6067, 0.4631], ["Al", 0.1127, 0.1671, 0.7875], ["Si", 0.2973, 0.2168, 0.3998], ["O", 0.4875, 0.8188, 0.7854], ["Si", 0.1437, 0.7211, 0.2602], ["Si", 0.2176, 0.4106, 0.355], ["O", 0.4192, 0.1875, 0.3819], ["O", 0.2206, 0.8134, 0.6698], ["Si", 0.9896, 0.4278, 0.2989], ["Al", 0.57, 0.4295, 0.7437], ["O", 0.3064, 0.8221, 0.2457], ["Si", 0.9761, 0.0639, 0.5716], ["O", 0.0877, 0.7965, 0.7559], ["O", 0.627, 0.4136, 0.7999], ["O", 0.526, 0.7596, 0.3862], ["O", 0.4567, 0.5855, 0.834], ["Al", 0.1284, 0.6434, 0.5438], ["Si", 0.1589, 0.0022, 0.476], ["Al", 0.3731, 0.9556, 0.5316], ["O", 0.651, 0.2102, 0.3472], ["O", 0.2437, 0.2764, 0.3565], ["O", 0.7817, 0.7489, 0.5377], ["Si", 0.9892, 0.6667, 0.3488], ["O", 0.5428, 0.2319, 0.5756], ["O", 0.8836, 0.0533, 0.6231], ["O", 0.8517, 0.6814, 0.3388], ["O", 0.0421, 0.7442, 0.2242], ["O", 0.6081, 0.845, 0.5526], ["O", 0.3179, 0.9653, 0.5893], ["O", 0.4067, 0.6016, 0.5725], ["O", 0.653, 0.3282, 0.432], ["Si", 0.4739, 0.8837, 0.2522], ["O", 0.9433, 0.5035, 0.3397], ["Si", 0.0041, 0.6906, 0.4589], ["O", 0.2182, 0.4566, 0.4105], ["O", 0.4292, 0.4618, 0.7482], ["O", 0.4979, 0.2663, 0.7155], ["H", 0.6204, 0.8738, 0.1996], ["H", 0.5943, 0.3738, 0.2881], ["H", 0.0312, 0.7085, 0.1921], ["H", 0.516, 0.2685, 0.2451], ["H", 0.6852, 0.4954, 0.8187], ["H", 0.3939, 0.0762, 0.91], ["H", 0.5105, 0.283, 0.8426], ["H", 0.3666, 0.2537, 0.8608]]}, "definitions": "The barrier for holes is the channel's valence edge less the insulator's, and that for electrons is the insulator's conduction edge less the channel's. By our own rule, the glass's valence edge passes over one filled level for every 20 anions, which in oxides usually puts it 0.2 to 0.7 eV under the highest, and with nitrogen can put it further. Its conduction edge passes over up to as many empty levels that are spread over fewer than ten atoms.", "run_times": ["r²SCAN and HSE06 on the channel in our DFT code, 2 runs (3 to 12 atoms): 22 to 28 s each on 16 vCPUs (AMD EPYC, Intel Xeon).", "melt, quench and vibrations of the glass with PET-MAD, 6 runs (116 atoms): 2,184 to 2,346 s each on 4 vCPUs (AMD EPYC).", "r²SCAN relaxation of the glass in our DFT code, 6 runs (116 atoms): 107 to 225 s each on 16 vCPUs (AMD EPYC, Intel Xeon).", "levels of the glass in our DFT code, once with HSE06 and twice with dielectric-dependent PBE0, 6 runs (116 atoms): 189 to 423 s each on 16 vCPUs (AMD EPYC).", "melt and quench of the film with PET-MAD, 16 runs (128 atoms): 1,757 to 4,243 s each on 4 vCPUs (AMD EPYC).", "relaxation of the sheet on the film with PET-MAD and D3, 16 runs (164 atoms): 246 to 964 s each on 4 vCPUs (AMD EPYC, Intel Xeon).", "r²SCAN+rVV10 relaxation of the stack in our DFT code, 16 runs (164 atoms): 51 to 255 s each on 16 vCPUs (AMD EPYC, Intel Xeon)."]}